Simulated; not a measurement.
{"formula": "TaCuGa", "space_group": "I4/mmm", "property": "Bader charges", "method": {"name": "r²SCAN, with Bader's analysis of the density", "program": "our DFT code", "known_error": "In our tests on over 100 crystals, our DFT code's and VASP's mean charges of an element differed by 0.01 e in the median, and by about 0.3 e at most, in perchlorates, where our DFT code's match a calculation with all the electrons."}, "notes": ["A Bader charge is not an oxidation state: in a salt it's usually smaller, and in an alloy it also counts how the atoms share the space.", "Our own script averages the atoms' charges, and gives any maximum of the density on a bond between two like atoms of a non-metal or metalloid to those atoms.", "Electrons between the atoms, as in an electride, count as an atom's unless the density has a maximum there.", "The values leave out spin–orbit coupling."], "structure": {"cell": {"a": 3.626, "c": 13.337}, "sites": [["Ta", "4e", 0, 0, 0.1784], ["Cu", "4c", 0, 0.5, 0], ["Ga", "4e", 0, 0, 0.3755]], "relaxed_in": "r²SCAN", "starting_structure": "a calculated one from the Alexandria database"}, "values": {"mean_charges_e": {"Ta": 0.97, "Cu": -0.27, "Ga": -0.7}, "mean_basin_volumes_Å3": {"Ta": 16.1, "Cu": 12.6, "Ga": 15.2}}, "ground_state": {"method": "r²SCAN", "program": "our DFT code", "energy_above_hull_meV_per_atom": 83, "magnetic_order": "none"}, "notes_on_the_results": {"notes": ["The remaining notes are on the crystal's structure and ground state.", "The crystal lies 83 meV per atom above another structure of this formula, one from our own calculations in space group Cmcm."]}, "run_times": {"this_property": ["Our DFT code, r²SCAN single point with Bader charges (6 atoms, 1,125 k-points): 35 s on 4 vCPUs (Intel Xeon)."]}}